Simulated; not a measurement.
{"formula": "Ga1.917Rh0.083Se3", "space_group": "Cc", "property": "random alloy", "of": {"alloy": "(Ga1-xRhx)2Se3", "x": 0.042}, "method": {"name": "r²SCAN on a special quasirandom cell of 60 atoms, at 0 K and without the entropy of mixing; the gap is HSE06's without spin–orbit coupling, from that cell's highest filled level to its lowest empty one", "program": "The DFT code, and icet 4.0 for the arrangement", "known_error": "In our one test on a magnet of a 4d or 5d metal HSE06's gap was about 2 eV wider than the measured one, and in 44 magnetic insulators of 3d metals it missed by 0.7 eV on average."}, "notes": ["The gap is that of one small arrangement, whose outermost levels may lie on a few atoms, so it can differ in a larger cell.", "In our tests two codes' mixing energies differed by up to 1.3 meV per atom, which here would be 0.08 eV in the interaction parameter.", "Without a U, r²SCAN's gap in a compound with moments on an open d shell can be several times too narrow, or missing.", "HSE06 can hold up the moments of an open d shell, and open a false gap in a compound that is really a metal, or make a real gap far too wide.", "Spin–orbit coupling is left out, though it is strong on Rh, and can change or remove the moments, and with them the order and any gap.", "The cell holds a single Rh atom, so it shows an isolated impurity and no clusters.", "The distances are means over each shared site's 4 nearest atoms.", "Rh could take 2 kinds of site, and which it prefers wasn't sought.", "The formation energy is relative to α-Ga, fcc Rh and trigonal Se."], "caution": "Some of these results are doubtful; see the notes after them.", "values": {"band_gap_eV": 0.9, "mixing_energy_meV_per_atom": 19.8, "interaction_parameter_eV_per_shared_site": 1.239, "formation_energy_eV_per_atom": -0.664, "net_spin_moment_μB_per_atom": 0.03, "mean_sizes_of_spin_moments_in_atomic_spheres_μB": {"Rh": 0.97}, "density_g_per_cm3": 5.01, "volume_Å3_per_atom": 25.14, "volume_above_vegards_law_percent": 0.4, "mean_nearest_neighbour_distances_Å": {"Ga–Se": 2.43, "Rh–Se": 2.43}}, "structure": {"cell": {"a": 6.712, "b": 11.834, "c": 6.663, "beta": 108.18}, "sites": [[{"Ga": 0.958, "Rh": 0.042}, "4a", 0, 0.0847, 0], [{"Ga": 0.958, "Rh": 0.042}, "4a", 0.0318, 0.252, 0.5033], ["Se", "4a", 0.1335, 0.4167, 0.3656], ["Se", "4a", 0.1446, 0.2565, 0.8898], ["Se", "4a", 0.1623, 0.0788, 0.385]], "relaxed_in": "r²SCAN", "starting_structure": "one between the relaxed Ga2Se3 and Rh2Se3, both begun in the structure of Ga2Se3, which is a measured one from the Crystallography Open Database"}, "ground_state": {"method": "r²SCAN", "program": "dft", "energy_above_hull_meV_per_atom": 33}, "notes_on_the_results": {"notes": ["Rh2Se3 keeps this space group, but differs much from Ga2Se3 in its atoms' places or its cell's shape, and the mixing energy and Vegard's law are taken from that form.", "By a learned potential, Rh2Se3 would distort in this structure and gain 2 meV per atom. Its energy and volume leave that out, while the alloy's cell was free to distort, so the mixing energy may be too low, and the departure from Vegard's law may be the distortion's.", "Among measured and predicted phases the hull is of Ga2Se3 (Cc) and GaRhSe3 (Pnma), and lies 13 meV per atom below those end members.", "Neither end member was found to have moments, and the cell was started with parallel spins on Rh. Another cell, which was started without spin, gave a mixing energy of 21.7 meV per atom, at x = 0.0417. No other start was tried, so a lower state may exist.", "One atom has most of the cell's spin, so the net moment is an isolated impurity's, and tells of no order.", "The structure is the supercell's average, in Ga2Se3's symmetry, and the atoms lie up to 0.17 Å from its sites. A learned potential took the relaxation's first steps, and DFT finished it."]}, "run_times": {"this_property": ["r²SCAN single point, 2 runs (10 atoms): 22 s (36 k-points, spin-polarised) and 80 s (180 k-points) on 4 vCPUs.", "r²SCAN relaxation (10 atoms, 36 k-points, 5 steps): 20 s on 4 vCPUs (Intel Xeon 6975P-C).", "r²SCAN single point with band energies, 2 runs (10 atoms, 36 k-points): 6 s (bands at 5 k-points) and 14 s (bands at 68 k-points) on 4 vCPUs (AMD EPYC).", "The learned potential PET-MAD, first guess at the structure, which DFT may not use (10 atoms): 16 s on 4 vCPUs (AMD EPYC).", "r²SCAN single point, 5 runs (10 atoms): from 24 s (160 k-points, light settings) to 61 s (36 k-points, spin-polarised) on 4 vCPUs (Intel Xeon), summing to 3.0 min.", "r²SCAN single point, 14 runs: from 8 s (10 atoms, 162 k-points, spin-polarised, light settings) to 4.5 min (60 atoms, 80 k-points, spin-polarised) on 16 vCPUs, summing to 13 min.", "r²SCAN relaxation, 6 runs: from 6 s (10 atoms, 80 k-points, 5 steps) to 12 min (60 atoms, 36 k-points, spin-polarised, 7 steps) on 16 vCPUs, summing to 21 min.", "r²SCAN single point with band energies, 5 runs: from 42 s (10 atoms, 252 k-points, bands at 276 k-points) to 48 min (60 atoms, 80 k-points, bands at 68 k-points, spin-polarised) on 16 vCPUs, summing to 74 min.", "The learned potential PET-OMat, relaxations of the shaken end members, with the choice of their supercell (60 atoms): 3.8 min on 4 vCPUs (AMD EPYC).", "icet and the learned potential PET-OMat, search for a special quasirandom structure, and its relaxation to start DFT from (60 atoms): 73 s on 4 vCPUs (AMD EPYC).", "r²SCAN relaxation, unconverged (60 atoms, 36 k-points, 6 steps): 13 min on 16 vCPUs (Intel Xeon).", "HSE06 single point with band energies, 2 runs (60 atoms, 8 k-points, bands at 1 k-point, spin-polarised): 12 to 13 min each on 32 vCPUs (Intel Xeon).", "PBEsol+U single point, 6 runs (60 atoms, 4 k-points, spin-polarised): 14 to 65 s each on 16 vCPUs, summing to 4.4 min.", "PBEsol+U search for the lowest filling of the orbitals (60 atoms, 4 k-points, spin-polarised, light settings): 49 s on 16 vCPUs (AMD EPYC).", "Together these used 48 vCPU-hours.", "Its runs, timed or not, include those on its pure end members."]}}